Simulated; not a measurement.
{"formula": "KCuTiS3", "space_group": "P2_1/m", "property": "band gap", "method": {"name": "HSE06, without phonons or spin–orbit coupling, but for the values that name the coupling", "program": "dft", "known_error": "In our tests on nine compounds of Cu with an early transition metal, HSE06 was usually too wide, by 0.3 eV on average, and in two such oxides of Ag it was within 0.25."}, "notes": ["Coordinates of k are in the reciprocal axes of the conventional cell."], "values": {"band_gap_eV": 0.93, "gap_type": "indirect", "valence_top_at": "Γ", "conduction_bottom_at": "zone-boundary point k = (0, 0, 0.5)", "least_direct_gap_eV": 1.02, "least_direct_gap_at": "Γ", "band_gap_with_spin_orbit_eV": 0.93}, "structure": {"cell": {"a": 8.223, "b": 3.621, "c": 9.027, "beta": 112.39}, "sites": [["K", "2e", 0.2298, 0.25, 0.2571], ["Cu", "2e", 0.0823, 0.25, 0.6044], ["Ti", "2e", 0.686, 0.25, 0.1618], ["S", "2e", 0.1231, 0.25, 0.8649], ["S", "2e", 0.5291, 0.25, 0.8608], ["S", "2e", 0.7714, 0.25, 0.4451]], "relaxed_in": "r²SCAN", "starting_structure": "a calculated one from the Alexandria database"}, "ground_state": {"method": "r²SCAN", "program": "dft", "energy_above_hull_meV_per_atom": 0, "band_gap_eV": 0.28, "magnetic_order": "none"}, "notes_on_the_results": {"notes": ["Spin–orbit coupling doesn't change the gap in r²SCAN on this structure, and so is taken not to change HSE06's."]}, "run_times": {"this_property": ["HSE06 single point with band energies (12 atoms, 72 k-points, bands at 2 k-points): 42 s on 16 vCPUs (Intel Xeon).", "HSE06 single point (12 atoms, 72 k-points): 31 s on 16 vCPUs (Intel Xeon).", "r²SCAN+SOC single point with band energies (12 atoms, 60 k-points, with a search for the band edges over many further k-points): 12 s on 16 vCPUs (Intel Xeon).", "Together these used 23 vCPU-minutes.", "Of these, the runs added for a study of the band edges with spin–orbit coupling (methods run: r²SCAN+SOC) used 3.2 vCPU-minutes.", "A calculation may also rest on runs that weren't added for it."]}}